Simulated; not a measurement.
{"series": "Loss of NMe2 from M(NMe2)3(Me-amd) as a radical, in the gas", "what_changes": "the central atom, M", "about": "These values are gathered from the members' own records, and the series may have further members that aren't given here. A pair of members is compared in the methods that have both. The methods disagree on it if two put it in opposite orders, each by more than any stated margin, and it's otherwise too close to tell if one is within that margin. Signs are counted likewise. A percentage is null where the mean size is within the margin. Agreement between methods doesn't show that they're right.", "quantities": [{"quantity": "the reaction's enthalpy at 298 K, in kJ/mol", "methods_and_checks": [{"for": ["Ti(NMe2)3(Me-amd)", "Zr(NMe2)3(Me-amd)", "Hf(NMe2)3(Me-amd)"], "about": "Single points, in Gaussian bases, on PBE0-D3(BJ) structures, with shared vibrational and spin–orbit terms. CCSD(T) is in a triple-zeta basis, with MP2's correction to quadruple zeta. A member may never have been made. The check that follows covers only the members that are marked as within it. On 30 measured transition metals' bond enthalpies (nearly all to F, Cl or methyl, and none of them to Zr or Hf), ωB97M-V is off by a mean of 18 kJ/mol (4.8%), and passes the marks that were set beforehand."}, {"for": ["Si(NMe2)3(Me-amd)"], "about": "Single points, in Gaussian bases, on PBE0-D3(BJ) structures, with shared vibrational and spin–orbit terms. CCSD(T) is in a triple-zeta basis, with MP2's correction to quadruple zeta. A member may never have been made. The check that follows covers only the members that are marked as within it. On 36 measured main-group bond enthalpies (nearly all to H, halogens or alkyls, and none of them to Ga or In), ωB97M-V is off by a mean of 10 kJ/mol (3.1%), and passes the marks that were set beforehand."}], "members": [{"member": "Ti(NMe2)3(Me-amd)", "ωB97M-V": 250.0, "PBE0-D3(BJ)": 252.6, "r²SCAN-D4": 273.1, "ωB97M(2)": 285.6}, {"member": "Zr(NMe2)3(Me-amd)", "ωB97M-V": 352.1, "PBE0-D3(BJ)": 335.9, "r²SCAN-D4": 327.2, "ωB97M(2)": 359.0}, {"member": "Hf(NMe2)3(Me-amd)", "ωB97M-V": 391.6, "PBE0-D3(BJ)": 368.7, "r²SCAN-D4": 360.5, "ωB97M(2)": 396.4}, {"member": "Si(NMe2)3(Me-amd)", "ωB97M-V": 362.4, "PBE0-D3(BJ)": 335.9, "r²SCAN-D4": 327.1, "ωB97M(2)": 366.6, "CCSD(T)": 364.3}], "agreement": {"margin": 4.0, "all methods": {"on_each_member's_sign": {"agree": 4, "disagree": 0}, "on_each_pair's_order": {"agree": 5, "disagree": 0, "too_close_to_tell": 1}}, "PBE0-D3(BJ) against ωB97M-V": {"on_each_member's_sign": {"agree": 4, "disagree": 0}, "on_each_pair's_order": {"agree": 5, "disagree": 0, "too_close_to_tell": 1}, "mean_difference": -15.8, "mean_absolute_difference_as_percent_of_the_mean_size": 5.0, "mean_absolute_difference_in_changes_between_members_as_percent_of_their_mean_size": 21.6}, "r²SCAN-D4 against ωB97M-V": {"on_each_member's_sign": {"agree": 4, "disagree": 0}, "on_each_pair's_order": {"agree": 5, "disagree": 0, "too_close_to_tell": 1}, "mean_difference": -17.0, "mean_absolute_difference_as_percent_of_the_mean_size": 8.4, "mean_absolute_difference_in_changes_between_members_as_percent_of_their_mean_size": 41.7}, "ωB97M(2) against ωB97M-V": {"on_each_member's_sign": {"agree": 4, "disagree": 0}, "on_each_pair's_order": {"agree": 6, "disagree": 0}, "mean_difference": 12.9, "mean_absolute_difference_as_percent_of_the_mean_size": 3.8, "mean_absolute_difference_in_changes_between_members_as_percent_of_their_mean_size": 22.1}}}, {"quantity": "the length of the bond that breaks, in Å", "methods_and_checks": ["Relaxed in PBE0-D3(BJ), in the DFT code. On 33 measured gas-phase bond lengths, PBE0-D3(BJ) is off by a mean of 0.009 Å (0.5%), and passes the marks that were set beforehand."], "members": [{"member": "Ti(NMe2)3(Me-amd)", "PBE0-D3(BJ)": 1.922}, {"member": "Zr(NMe2)3(Me-amd)", "PBE0-D3(BJ)": 2.073}, {"member": "Hf(NMe2)3(Me-amd)", "PBE0-D3(BJ)": 2.059}, {"member": "Si(NMe2)3(Me-amd)", "PBE0-D3(BJ)": 1.717}]}]}